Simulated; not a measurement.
{"formula": "La4Pt2Ag5", "space_group": "P2/m", "property": "electric field gradients and quadrupole couplings", "method": {"name": "r²SCAN", "program": "dft", "known_error": "These runs use's own PAW data, which differ from the ground state's."}, "notes": ["The gradients are for atoms at rest. Vzz is the tensor's principal value of largest size. A coupling is the size of eQVzz/h, for the isotope's tabulated quadrupole moment Q (Stone, IAEA, INDC(NDS)-0833, 2021). A site's number counts its element's sites in the structure's order.", "Spin–orbit coupling is left out, which can move the gradients at and beside Pt. In our tests it moved some heavy elements' by next to nothing, and Bi's in Bi₂Se₃ by over half.", "We haven't compared a gradient at Pt with measurement, so the known error doesn't cover it."], "caution": "Some of these results are doubtful; see the notes after them.", "structure": {"cell": {"a": 7.496, "b": 3.953, "c": 9.353, "beta": 94.88}, "sites": [["La", "2m", 0.2627, 0, 0.5648], ["La", "2m", 0.3069, 0, 0.1389], ["Pt", "2n", 0.4278, 0.5, 0.3526], ["Ag", "1b", 0, 0.5, 0], ["Ag", "2n", 0.0395, 0.5, 0.3126], ["Ag", "2n", 0.3154, 0.5, 0.8559]], "relaxed_in": "r²SCAN", "starting_structure": "a guess, made by putting other elements into a known structure and scaling its cell"}, "values": {"sites": {"La1": {"Vzz_1e21_V_per_m2": -3.64, "asymmetry": 0.45, "isotope": "139La", "quadrupole_coupling_size_MHz": 18.2, "highest_NQR_line_MHz": 3.81}, "La2": {"Vzz_1e21_V_per_m2": 4.47, "asymmetry": 0.86, "isotope": "139La", "quadrupole_coupling_size_MHz": 22.2, "highest_NQR_line_MHz": 4.39}, "Pt": {"Vzz_1e21_V_per_m2": 29.3, "asymmetry": 0.7, "Vzz_axis": "along b"}, "Ag1": {"Vzz_1e21_V_per_m2": -13.2, "asymmetry": 0.51}, "Ag2": {"Vzz_1e21_V_per_m2": -7.45, "asymmetry": 0.99}, "Ag3": {"Vzz_1e21_V_per_m2": -11.1, "asymmetry": 0.86}}}, "ground_state": {"method": "r²SCAN", "program": "dft", "energy_above_hull_meV_per_atom": 73, "magnetic_order": "none"}, "notes_on_the_results": {"notes": ["By Löwdin's projections in the DFT code, Pt's d orbitals hold 9.00 electrons, and dxy + dx²−y² − (dxz + dyz)/2 − dz² is +0.03, with z along the axis of Vzz. These counts move charge from anions to cations, so they compare only between sites with like neighbours, and to about 0.03 electron. A positive imbalance makes Vzz more positive, but uneven p orbitals, which aren't counted, often outweigh it.", "The gradient at Pt is what is left of large parts that cancel.", "At La1, La2, Ag1, Ag2 and Ag3, a coarser mesh of k-points may change the gradient by up to a quarter, or by 0.04 × 10²¹ V/m² where it is small.", "Where the asymmetry is near 1, Vzz's sign and axis say little."]}, "run_times": {"this_property": ["r²SCAN single point with electric field gradients (11 atoms, 660 k-points): 72 s on 16 vCPUs (Intel Xeon).", "r²SCAN single point with electric field gradients on a coarser k-mesh as a check (11 atoms, 320 k-points): 65 s on 4 vCPUs (Intel Xeon).", "r²SCAN single point (11 atoms, 320 k-points): 24 s on 16 vCPUs (AMD EPYC).", "Together these used 30 vCPU-minutes."]}}